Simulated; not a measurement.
{"formula": "Zr12RhIn3", "space_group": "P4/mmm", "property": "Bader charges", "method": {"name": "r²SCAN, with Bader's analysis of the density", "program": "our DFT code", "known_error": "In our tests on over 100 crystals, our DFT code's and VASP's mean charges of an element differed by 0.01 e in the median, and by about 0.3 e at most, in perchlorates, where our DFT code's match a calculation with all the electrons."}, "notes": ["Sites are numbered by element in the order of the structure's list, and are given only where an element's atoms differ by 0.05 e or more.", "A Bader charge is not an oxidation state: in a salt it's usually smaller, and in an alloy it also counts how the atoms share the space.", "Our own script averages the atoms' charges, and gives any maximum of the density on a bond between two like atoms of a non-metal or metalloid to those atoms.", "Electrons between the atoms, as in an electride, count as an atom's unless the density has a maximum there."], "structure": {"cell": {"a": 4.497, "c": 17.205}, "sites": [["Zr", "1a", 0, 0, 0], ["Zr", "1b", 0, 0, 0.5], ["Zr", "2g", 0, 0, 0.2405], ["Zr", "4i", 0, 0.5, 0.1115], ["Zr", "4i", 0, 0.5, 0.3719], ["Rh", "1c", 0.5, 0.5, 0], ["In", "1d", 0.5, 0.5, 0.5], ["In", "2h", 0.5, 0.5, 0.242]], "relaxed_in": "r²SCAN", "starting_structure": "a calculated one from the Alexandria database"}, "values": {"mean_charges_e": {"Zr": 0.56, "Rh": -2.24, "In": -1.48}, "charges_of_unlike_sites_e": {"Zr1": 0.43, "Zr2": 0.45, "Zr3": 0.51, "Zr4": 0.7, "Zr5": 0.5}, "mean_basin_volumes_Å3": {"Zr": 19.6, "Rh": 26.8, "In": 28.8}}, "ground_state": {"method": "r²SCAN", "program": "our DFT code", "energy_above_hull_meV_per_atom": 73, "magnetic_order": "none"}, "run_times": {"this_property": ["Our DFT code, r²SCAN single point with Bader charges (16 atoms, 256 k-points): 92 s on 4 vCPUs (Intel Xeon)."]}}